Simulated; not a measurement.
{"formula": "BaCu2Se2", "space_group": "Fddd", "property": "spin–orbit splittings at the band edges", "method": {"name": "r²SCAN with spin–orbit coupling", "program": "dft", "known_error": "In our tests on 11 semiconductors with no atom heavier than tellurium, r²SCAN's split-off energies were typically 5% under the measured ones (in Carrier and Wei, arXiv:cond-mat/0403409), while its gaps are usually too narrow, and its spin splittings have had only one test against measurement (Sakano et al., arXiv:1205.3005)."}, "notes": ["The bands, and so the gap, were made self-consistent with spin–orbit coupling, with no atom moved.", "The crystal has an inversion, which with time reversal keeps every level twofold, so no band's spins are split.", "The remaining notes are on the crystal's structure and ground state.", "r²SCAN puts Cu's and Ag's filled d levels too high, so such a compound's gap is typically 0.6 to 1.1 eV too narrow, and can close."], "values": {"r²SCAN_gap_without_the_coupling_eV": 1.06, "r²SCAN_gap_with_the_coupling_eV": 1.04, "valence_top_at": "Γ", "conduction_bottom_at": "Γ", "valence_spin_splitting_meV": 0, "valence_spin_splitting_coefficient_α_eV_Å": 0, "conduction_spin_splitting_meV": 0, "conduction_spin_splitting_coefficient_α_eV_Å": 0}, "measured": ["Measured on Ba(CuSe)2 (Pnma): band gap 1.63 eV (diffuse reflectance).", "Measured on Ba(CuSe)2 (Pnma): band gap 1.8 eV (powder, 295 K, diffuse reflectance).", "Measured on BaCu2Se2 (Pnma): optical gap 1.8 eV (roughly, at room temperature, by optical transmission and diffuse reflectance, on a polycrystal)."], "structure": {"origin_choice": 2, "cell": {"a": 7.817, "b": 10.705, "c": 10.86}, "sites": [["Ba", "8a", 0.125, 0.125, 0.125], ["Cu", "16f", 0.125, 0.5078, 0.125], ["Se", "16g", 0.125, 0.125, 0.4251]], "relaxed_in": "r²SCAN", "starting_structure": "a calculated one from the Alexandria database"}, "ground_state": {"method": "r²SCAN", "program": "dft", "energy_above_hull_meV_per_atom": 62, "magnetic_order": "none"}, "notes_on_the_results": {"notes": ["Without the coupling, neither edge is a threefold level that lies clear of the other bands, so no split-off energy is given.", "The remaining notes are on the crystal's structure and ground state.", "Another structure of this formula, a measured one (COD 1521194) in space group Pnma, lies 61 meV per atom below the crystal."]}, "run_times": {"this_property": ["r²SCAN+SOC single point with band energies (10 atoms, 45 k-points, with a search for the band edges over many further k-points): 20 s on 16 vCPUs (AMD EPYC)."]}}